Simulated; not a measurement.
{"formula": "Ca4SbAsO", "space_group": "I4mm", "property": "Seebeck coefficient against doping and temperature", "of": {"carriers": "electrons"}, "method": {"name": "Boltzmann equation at a constant relaxation time, on HSE06's bands with spin–orbit coupling, as our own script fitted them to its levels and r²SCAN's", "program": "The DFT code and BoltzTraP2 26.3.1", "known_error": "In our only tests with gaps over 1 eV in r²SCAN, on three oxides and TiCoSb, whose gaps reach 2.2 eV, it fell short of all 14 measured coefficients, typically by a third. Our checks add no k-points between the lines that a note describes, so a value can occasionally be off by several times what they show, above all where many bands cross near an edge, as in a supercell."}, "notes": ["Each mass is that of one parabolic band with as many electrons and the same conductivity or Seebeck coefficient.", "The values without an axis are for grains of all orientations side by side.", "While one sign of carrier conducts, the coefficient depends on how the relaxation time changes with energy, and not on its length. The second set of values has scattering in proportion to the density of states, which in doped crystals missed measurements by more, nearly always falling short, and sometimes had the wrong sign.", "Doping only moves the Fermi level in the static crystal's bands, which is crude at 10²¹ per cm³. Phonon drag and polarons are left out, and whether the crystal can be so doped or so heated isn't calculated.", "The remaining notes are on the crystal's structure and ground state.", "The gap in r²SCAN is typically 20 to 30% too narrow, by our tests.", "With spin–orbit coupling a gap in r²SCAN is usually too narrow, so it needn't be nearer the real one than the gap without."], "caution": "Some of these results are doubtful; see the notes after them.", "values": {"net_doping_per_cm3": [1e+18, 1e+19, 1e+20, 1e+21], "seebeck_coefficient_microvolt_per_K": {"300 K": [-354, -170, -50, null], "600 K": [-448, -255, -101, null], "900 K": [-511, -316, -149, null]}, "seebeck_coefficient_with_scattering_by_density_of_states_microvolt_per_K": {"300 K": [-305, -125, -15, null], "600 K": [-389, -197, -42, null], "900 K": [-440, -245, -73, null]}, "seebeck_coefficient_by_axis_microvolt_per_K": {"a": {"300 K": [-354, -169, -50, null], "600 K": [-447, -254, -101, null], "900 K": [-511, -316, -150, null]}, "c": {"300 K": [-359, -174, -54, null], "600 K": [-453, -259, -98, null], "900 K": [-510, -314, -140, null]}}, "conductivity_over_relaxation_time_1e18_per_ohm_m_s": {"300 K": [0.098, 0.95, 7.4, null], "600 K": [0.087, 0.85, 7.0, null], "900 K": [0.076, 0.75, 6.4, null]}, "conductivity_over_relaxation_time_by_axis_1e18_per_ohm_m_s": {"a": {"300 K": [0.13, 1.3, 10, null], "600 K": [0.12, 1.1, 9.4, null], "900 K": [0.1, 1.0, 8.7, null]}, "c": {"300 K": [0.027, 0.26, 2.3, null], "600 K": [0.025, 0.25, 2.1, null], "900 K": [0.022, 0.22, 1.9, null]}}, "undoped_seebeck_coefficient_microvolt_per_K": {"900 K": -246}, "undoped_seebeck_coefficient_with_scattering_by_density_of_states_microvolt_per_K": {"900 K": -607}, "undoped_seebeck_coefficient_by_axis_microvolt_per_K": {"a": {"900 K": -264}, "c": {"900 K": -97}}, "undoped_conductivity_over_relaxation_time_1e18_per_ohm_m_s": {"900 K": 0.00012}, "undoped_conductivity_over_relaxation_time_by_axis_1e18_per_ohm_m_s": {"a": {"900 K": 0.00016}, "c": {"900 K": 3.8e-05}}, "undoped_carriers_of_each_sign_per_cm3": {"900 K": 980000000000000.0}, "fermi_level_above_the_conduction_band_bottom_eV": {"300 K": [-0.04, 0.03, 0.2, null], "600 K": [-0.14, -0.01, 0.18, null], "900 K": [-0.27, -0.08, 0.15, null]}, "conductivity_mass_in_electron_masses": {"300 K": [0.29, 0.3, 0.38, null], "600 K": [0.32, 0.33, 0.4, null], "900 K": [0.37, 0.38, 0.44, null]}, "seebeck_mass_in_electron_masses": {"300 K": [0.34, 0.34, 0.37, null], "600 K": [0.35, 0.35, 0.39, null], "900 K": [0.38, 0.39, 0.43, null]}, "highest_power_factor_over_relaxation_time_1e10_W_per_m_K2_s": {"300 K": 2.8, "600 K": 9.9, "900 K": 22}, "doping_at_that_power_factor_per_cm3": {"300 K": 2e+19, "600 K": 7e+20, "900 K": 8e+20}, "seebeck_coefficient_at_that_power_factor_microvolt_per_K": {"300 K": -140, "600 K": -58, "900 K": -84}, "with_a_coefficient_of_at_least_100_microvolt_per_K": {"highest_power_factor_over_relaxation_time_1e10_W_per_m_K2_s": {"600 K": 7.3, "900 K": 16}, "doping_at_that_power_factor_per_cm3": {"600 K": 5e+19, "900 K": 3e+20}, "seebeck_coefficient_at_that_power_factor_microvolt_per_K": {"600 K": -136, "900 K": -100}}, "gap_of_these_bands_eV": 1.67}, "structure": {"cell": {"a": 4.594, "c": 16.121}, "sites": [["Ca", "2a", 0, 0, 0], ["Ca", "2a", 0, 0, 0.3458], ["Ca", "4b", 0, 0.5, 0.1581], ["Sb", "2a", 0, 0, 0.8026], ["As", "2a", 0, 0, 0.5286], ["O", "2a", 0, 0, 0.1462]], "relaxed_in": "r²SCAN", "starting_structure": "a calculated one, made by putting other elements into a structure from the Materials Project or the Crystallography Open Database and relaxing it with the learned potential PET-OMat"}, "ground_state": {"method": "r²SCAN", "program": "dft", "energy_above_hull_meV_per_atom": 1, "magnetic_order": "none"}, "notes_on_the_results": {"notes": ["The bands are r²SCAN's, corrected by a fit to HSE06's own levels at 49 k-points. Near the edges the fit misses a point that is left out of it by about 3 meV, on average.", "The bands have a gap of 1.67 eV, against a gap of 1.37 eV in r²SCAN with spin–orbit coupling.", "Within 0.3 eV of their bottom, the conduction bands have minima at the zone-boundary point k = (0, 0, 1) (one valley). Here k is in the reciprocal axes of the conventional cell. Valleys with a barrier of under 15 meV between them count as one. Where two bands cross, the interpolation can make the crossing look like a valley.", "The sums count the calculated bands' states within 1.2 eV of the band edges, with BoltzTraP2's limit on the Fermi function's argument (fd._FD_XMAX) set to 60. For the second set, our script finds the mean squared velocity at each energy in bins of 0.005 meV, on up to eight randomly shifted k-meshes.", "BoltzTraP2 interpolated the bands from 205 k-points that symmetry leaves distinct, and misses further points near the edges by about 1 meV. The crystal's lattice planes lie up to 8.1 Å apart, so each k-point near a band edge was put on a line of 12 across the zone, at right angles to those planes. As a check, the sums were repeated with lines of half as many, and with a Fourier series that is smoother from one line to the next, each time with other random shifts. That changes the given tables of Seebeck coefficients and conductivities by 3% or less, with a coefficient's size taken as at least 86 μV/K and at most 500.", "The undoped values hang on the gap, and the coefficient above all on the assumption that electrons and holes have the same relaxation time. At 900 K they hold only for a perfect crystal, since a real one's defects can outnumber so few carriers. At 300 and 600 K so few carriers cross the gap that they aren't given.", "A null Seebeck coefficient at one doping is where the Fermi level would lie over 0.5 eV beyond the gap, which wasn't calculated.", "The highest power factor is sought among the dopings of 10¹⁷ to 10²¹ per cm³ that give the coefficient the carriers' own sign, and leave the Fermi level within 0.5 eV of the gap. At 600 and 900 K it is still rising at one of those limits. At 600 and 900 K its coefficient is under 100 μV/K in size, so the carriers' own conduction of heat would leave a poor thermoelectric."]}, "run_times": {"this_property": ["r²SCAN+SOC single point with band energies, 3 runs (7 atoms, 75 k-points): from 10 s (bands at 30 k-points) to 15 s (bands at 48 k-points) on 16 vCPUs (AMD EPYC), summing to 38 s.", "r²SCAN+SOC single point with band energies (7 atoms, 75 k-points, bands at 8 k-points): 20 s on 4 vCPUs (AMD EPYC).", "Gaussian-process model of a hybrid's correction to the bands, 3 runs: 2 s each on 4 vCPUs (Intel Xeon), summing to 6 s.", "HSE06+SOC single point with band energies, 2 runs (7 atoms, 32 k-points, light settings): 87 s (bands at 18 k-points) and 1.9 min (bands at 23 k-points) on 16 vCPUs (AMD EPYC).", "r²SCAN+SOC single point with band energies (7 atoms, 75 k-points, bands at 120 k-points): 52 s on 16 vCPUs (Intel Xeon).", "BoltzTraP2, band interpolation and Boltzmann transport, 3 runs (7 atoms, 18 bands): from 28 s (205 irreducible k-points) to 31 s (150 irreducible k-points) on 4 vCPUs (AMD EPYC), summing to 88 s.", "BoltzTraP2, band interpolation and search for valleys (7 atoms, 18 bands, 91 irreducible k-points): 4 s on 4 vCPUs (AMD EPYC).", "Together these used 85 vCPU-minutes."]}}